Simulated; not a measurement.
{"formula": "ZrTa4Nb", "space_group": "P-3m1", "property": "optical response and colour of a metal", "method": {"name": "r²SCAN", "program": "dft", "known_error": "In our tests on 21 metals, its reflectance near 633 nm missed the measured one by 4 percentage points in the median, but by 19 to 28 in copper, TiN and AuAl₂, and in an earlier test by 38 in VN."}, "notes": ["The spectrum is that of independent particles, without local fields or spin–orbit coupling. The free electrons' damping isn't calculated, but taken as 0.1 eV. The transitions between bands are smeared by 0.1 eV, and their lifetimes, which would smooth peaks and dips, are left out.", "A reflectance is a flat surface's at normal incidence, and the colour is that of its mirror reflection in daylight. They and ε are means over polarisations. The film is free-standing and has that mean ε, and the sunlight is AM1.5G. The sphere is far smaller than the wavelength, and a value for a range is a mean over photon energy. The dip is the lowest clear local minimum from 390 to 750 nm, and its place is only rough.", "The lowest plasmon is taken as the first energy at which ε₁ rises through zero with an ε₂ under 2, or under 5 if that zero is sharp. The strongest peak of energy loss can lie far higher. Over 8 eV ε₁ often grazes zero, so the plasmon can be many eV wide, and another zero could have counted. Its energy hasn't been tested against measurement."], "values": {"unscreened_plasma_energy_of_free_electrons_eV": 6.63, "least_unscreened_plasma_energy_over_polarisations_eV": 6.43, "polarisation_of_plasmon_and_onset": "none, as they are those of the mean ε", "lowest_plasmon_eV": 20.0, "interband_onset_eV": null, "reflectance_percent": {"450 nm": 42, "550 nm": 36, "633 nm": 64, "650 nm": 69}, "permittivity_at_633_nm": {"ε1": -6.9, "ε2": 6.7}, "dip_in_reflectance": {"wavelength_nm": 530, "reflectance_percent": 35}, "interband_ε2": {"0.5 eV": 89, "0.75 eV": 25, "1 eV": 16, "1.25 eV": 13, "1.5 eV": 10, "2 eV": 6.1, "3 eV": 15, "5 eV": 19}, "plasmonic_quality_−ε1/ε2_at_633_nm": 1.0, "colour_CIELAB": {"L*": 71, "a*": 19, "b*": 0, "C*": 19}, "sunlight_absorbed_by_an_opaque_piece_percent": 30, "daylight_through_a_10_nm_film_percent": 47, "width_of_hyperbolic_range_eV": 0.0, "absorption_of_a_small_sphere_in_water_um2_per_um3": {"400 to 700 nm": 20, "700 to 1350 nm": 2.9}, "mean_interband_ε2_from_800_to_2500_nm": 22}, "structure": {"cell": {"a": 4.733, "c": 5.778}, "sites": [["Zr", "1a", 0, 0, 0], ["Ta", "2d", "1/3", "2/3", 0.1642], ["Ta", "2d", "1/3", "2/3", 0.6606], ["Nb", "1b", 0, 0, 0.5]], "relaxed_in": "r²SCAN", "starting_structure": "a calculated one from the Alexandria database"}, "ground_state": {"method": "r²SCAN", "program": "dft", "energy_above_hull_meV_per_atom": 98, "magnetic_order": "none"}, "notes_on_the_results": {"notes": ["The free electrons' plasma energy is 6.63 eV (6.4 across c and 7.0 along c). The mean ε₁ first rises through zero at 2.22 eV, but with an ε₂ of 7.4 that is too damped to count as a plasmon. The lowest zero that is sharp, or has little loss, is the plasmon at 20.00 eV.", "Up to 8 eV, the mean ε₂ of the transitions between bands has local peaks of 16 at 3.2 eV and 20 at 5.1 eV. It is already over 1 at 0.3 eV, the lowest energy that is looked at, so no onset is given. A clear window, in which it stays under 1 just above the plasmon, is looked for only where the plasmon lies under 5 eV.", "At 633 nm, depending on the polarisation, it reflects 65% across c and 62% along c, a contrast of 3 points.", "Between 0.5 and 5 eV, a small sphere of it in water absorbs with its most prominent peak at 2.08 eV, where its cross-section for each volume is 33 μm² per μm³ and ε is −3.6 + 6.5i for the polarisation that absorbs most. The sphere's plasmon needs ε₁ near −3.5 and a small ε₂."]}, "run_times": {"this_property": ["r²SCAN single point with independent-particle optics (6 atoms, 486 k-points, 104 bands, k·p interpolation between the k-points): 76 s on 4 vCPUs (AMD EPYC)."]}}